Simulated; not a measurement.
{"formula": "Rb3NaMn2Br9", "space_group": "P-3m1", "property": "magnetic ordering temperature, exchange couplings and magnons", "method": {"name": "r²SCAN linear response, with a classical Monte Carlo", "program": "The DFT code and UppASD 6.0.2"}, "notes": ["These values belong to the calculated collinear order, which may well not be the real one, and another order would have others.", "The spins are turned slightly, with all the electrons free to relax, and the energy is mapped on E = −Σ J e·e over pairs of unit vectors, so a positive J favours parallel spins.", "The response leaves out the U with which the crystal was relaxed.", "The Curie–Weiss temperature is much rougher than an ordering temperature, and can have the wrong sign where couplings compete.", "A coupling's neighbours are the number of such pairs that an atom of its first site has, on average.", "The remaining notes are on the crystal's structure and ground state.", "r²SCAN+U+rVV10 can choose the wrong magnetic order, or give one to a crystal that really has none."], "caution": "Some of these results are doubtful; see the notes after them.", "structure": {"cell": {"a": 7.528, "c": 9.319}, "sites": [["Rb", "1a", 0, 0, 0], ["Rb", "2d", "1/3", "2/3", 0.341], ["Na", "1b", 0, 0, 0.5], ["Mn", "2d", "1/3", "2/3", 0.8322], ["Br", "3e", 0.5, 0, 0], ["Br", "6i", 0.1709, 0.8291, 0.6806]], "relaxed_in": "r²SCAN+U+rVV10 (U = 1.7 eV on Mn)", "starting_structure": "a calculated one from the Alexandria database"}, "values": {"curie_temperature_K": 239, "mean_field_temperature_K": 447, "curie_weiss_temperature_K": 447, "model_keeps_the_order": true, "magnon_bandwidth_meV": 85, "spin_wave_stiffness_meV_Å2": 146, "exchange_stiffness_pJ_per_m": 1.1, "mean_spins_with_what_they_induce_μB": {"Mn": 4.5}, "chief_couplings": [{"pair": "Mn–Mn", "distance_Å": 5.35, "neighbours": 3, "J_meV": 32.3}, {"pair": "Mn–Mn", "distance_Å": 7.53, "neighbours": 6, "J_meV": 3.3}, {"pair": "Mn–Mn", "distance_Å": 7.57, "neighbours": 3, "J_meV": 0.8}]}, "ground_state": {"method": "r²SCAN+U+rVV10", "program": "dft", "energy_above_hull_meV_per_atom": 31, "magnetic_order": "ferromagnetic", "kind_of_order_is_decided_in_this_method": false}, "notes_on_the_results": {"notes": ["An oxide or a halide without a gap is often a false metal, whose couplings can be far from the real crystal's.", "In this calculation it is a metal.", "All of one atom's couplings add up to: Mn +116 meV. The model fades them out between 12 and 24 Å, and each sum is of the faded ones, though the chief couplings are given whole.", "In the model this order is stable against every small turn, so no spiral, canting or other order lies lower.", "The magnons are from linear spin-wave theory without anisotropy. Their stiffness is the geometric mean of three principal values that run from 36 to 290 meV Å². The higher magnons would be broadened by the electrons' spin flips.", "The response is on a k-mesh of 243 points, with a smearing of 0.1 eV.", "A metal's distant couplings converge slowly. In our test on 142 metals of up to 16 atoms, by the force theorem, a k-mesh 1.5 times as fine, with the couplings faded out by 36 Å, changed the mean-field temperature by a median 1%. It changed those stiffnesses and magnon speeds that we would give as values by a median 3%, and one in ten by over 14%, and it reversed the order's stability against small turns in 9 of the metals.", "The remaining notes are on the crystal's structure and ground state.", "The magnetic order is undecided, since the lowest states are too close to rank with confidence.", "The Mn ions lie on a symmetry axis and, by a rough count from the net moment, may have their d level partly filled, and no run started from a Jahn–Teller distortion that alternates from ion to ion. So r²SCAN+U+rVV10 could have missed a gap that needs such a distortion, or an order of the orbitals or charges.", "The ground state's Fermi level lies about 0.2 eV below a gap of about 3.0 eV, with 1 hole between them for every 15 atoms.", "The crystal comes out as a metal with its U, which suits insulators: a U favours moments, and an order of charges or orbitals that would open a gap can be missed."]}, "run_times": {"this_property": ["r²SCAN single point (15 atoms, 36 k-points, spin-polarised, light settings): 35 s on 4 vCPUs (Intel Xeon).", "r²SCAN single point with exchange couplings (15 atoms, 243 k-points, spin-polarised): 14 min on 4 vCPUs (Intel Xeon).", "UppASD, classical Heisenberg Monte Carlo temperature scan with the model's ground state and spin waves (2 spins and 262 couplings per cell, supercells of some thousands of spins): 1.9 min on 2 vCPUs (AMD EPYC).", "Together these used 63 vCPU-minutes."]}}